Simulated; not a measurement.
{"formula": "Ba3MgSb2O9", "space_group": "P6_3/mmc", "property": "spin–orbit splittings at the band edges", "method": {"name": "r²SCAN with spin–orbit coupling", "program": "dft", "known_error": "In our tests on 11 semiconductors with no atom heavier than tellurium, r²SCAN's split-off energies were typically 5% under the measured ones (in Carrier and Wei, arXiv:cond-mat/0403409), while its gaps are usually too narrow, and its spin splittings have had only one test against measurement (Sakano et al., arXiv:1205.3005)."}, "notes": ["The bands, and so the gap, were made self-consistent with spin–orbit coupling, with no atom moved.", "The crystal has an inversion, which with time reversal keeps every level twofold, so no band's spins are split.", "The remaining notes are on the crystal's structure and ground state.", "The gap in r²SCAN is typically 20 to 30% too narrow, by our tests."], "structure": {"cell": {"a": 5.859, "c": 14.459}, "sites": [["Ba", "2b", 0, 0, 0.25], ["Ba", "4f", "1/3", "2/3", 0.0891], ["Mg", "2a", 0, 0, 0], ["Sb", "4f", "1/3", "2/3", 0.6512], ["O", "6h", 0.5185, 0.037, 0.25], ["O", "12k", 0.1692, 0.3384, 0.5837]], "relaxed_in": "r²SCAN", "starting_structure": "a measured one from the Crystallography Open Database"}, "values": {"r²SCAN_gap_without_the_coupling_eV": 3.8, "r²SCAN_gap_with_the_coupling_eV": 3.81, "valence_top_at": "Γ", "conduction_bottom_at": "Γ", "valence_spin_splitting_meV": 0, "valence_spin_splitting_coefficient_α_eV_Å": 0, "conduction_spin_splitting_meV": 0, "conduction_spin_splitting_coefficient_α_eV_Å": 0}, "ground_state": {"method": "r²SCAN", "program": "dft", "energy_above_hull_meV_per_atom": 0, "magnetic_order": "none"}, "notes_on_the_results": {"notes": ["Without the coupling, neither edge is a threefold level that lies clear of the other bands, so no split-off energy is given."]}, "run_times": {"this_property": ["r²SCAN+SOC single point with band energies (30 atoms, 32 k-points, with a search for the band edges over many further k-points): 29 s on 16 vCPUs (AMD EPYC)."]}}